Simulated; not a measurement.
{"formula": "V(PO4)(OH)", "space_group": "P-1", "property": "refractive index and optical absorption", "method": {"name": "r²SCAN+U by independent particles, moved to HSE06's gap, without excitons, local fields, phonons or spin–orbit coupling", "program": "dft", "known_error": "We have no test on magnets, and in our tests on 54 other crystals with direct gaps over 1.2 eV, it missed the refractive index measured below the gap by 3% on average."}, "notes": ["The onsets share the error of HSE06's gap. In our tests on seven magnetic oxides of Ti or V, HSE06's gap was 0.9 to 2.2 eV wider than the measured one.", "Coordinates of k are in the reciprocal axes of the conventional cell.", "The remaining notes are on the crystal's structure and ground state.", "r²SCAN+U can choose the wrong magnetic order, or give one to a crystal that really has none.", "A U can give moments to a compound with one d electron that really has none, as it does the metal SrVO₃, and VO₂, whose ions really pair."], "caution": "Some of these results are doubtful; see the notes after them.", "values": {"refractive_index_at_long_wavelengths": 1.97, "electronic_permittivity": 3.87, "refractive_index_at_589_nm": 2.05, "refractive_index_at_589_nm_by_polarisation": {"at 31° from c": 1.99, "at 7° from a": 2.07, "at 44° from b": 2.11}, "birefringence_at_long_wavelengths": 0.097, "birefringence_at_589_nm": 0.116, "abbe_number": 12, "onset_of_direct_absorption_at_1_per_μm_eV": 2.81, "onset_above_band_gap_eV": 0.18, "onset_of_direct_absorption_at_10_per_μm_eV": 3.95, "direct_absorption_at_589_nm_per_μm": 0, "efficiency_of_an_ideal_solar_cell_0.5_μm_thick_by_direct_absorption_percent": 6.1}, "structure": {"cell": {"a": 5.151, "b": 5.174, "c": 7.226, "alpha": 106.11, "beta": 108.19, "gamma": 99.36}, "sites": [["V", "1a", 0, 0, 0], ["V", "1b", 0, 0, 0.5], ["H", "2i", 0.3289, 0.9606, 0.3142], ["P", "2i", 0.3271, 0.6637, 0.7665], ["O", "2i", 0.1195, 0.6935, 0.8794], ["O", "2i", 0.1251, 0.9436, 0.2673], ["O", "2i", 0.2568, 0.3569, 0.6288], ["O", "2i", 0.2991, 0.8467, 0.6288], ["O", "2i", 0.3687, 0.2464, 0.0758]], "relaxed_in": "r²SCAN+U (U = 1 eV on V)", "starting_structure": "a calculated one from the Materials Project"}, "ground_state": {"method": "r²SCAN+U", "program": "dft", "energy_above_hull_meV_per_atom": 11, "magnetic_order": "ferromagnetic"}, "notes_on_the_results": {"notes": ["Every transition is moved up by 1.53 eV, which makes the least direct gap 2.77 eV, as in HSE06. The band gap in HSE06 is 2.63 eV, and without phonons nothing is absorbed between the two.", "The transition across r²SCAN+U's least direct gap, at a point near k = (0.13, 0.02, 0.14), is weak: its Kane energy 2|p|²/m is 0.02 eV, as a mean over polarisations. No transition at that point up to 3.0 eV higher has a mean Kane energy of 1 eV.", "Some polarisation reaches 1 per μm at 2.77 eV, and at 2.93 eV all of them do, a spread of 0.16 eV. The first polarisation lies at 48° from c and the last at 42° from b, 84° apart.", "Up to 10 eV, the mean ε₂, smoothed by 0.1 eV, has peaks of 0.60 at 3.2 eV, 3.8 at 5.3 eV and 2.5 at 7.7 eV.", "Sunlight (AM1.5G) offers 4.7 mA/cm² above the band gap of 2.63 eV, of which a film 500 nm thick on a mirror, with no reflection at its front, absorbs 2.9 by direct transitions. With only the radiative loss of a perfect absorber with that gap, a film's efficiency would be 6.1%. That is as uncertain as the absorption near the edge.", "The shift exceeds the gap that it corrects, so the strength of the absorption near the edge is uncertain. Where that absorption is strong, the index is uncertain too, even at long wavelengths. In a magnet one shift for all transitions is crude, and those within an ion's own shell, which colour many such crystals, are missing.", "The remaining notes are on the crystal's structure and ground state.", "The crystal lies 11 meV per atom above another structure of this formula, one from OQMD in space group P-1 too but with its atoms arranged differently."]}, "run_times": {"this_property": ["HSE06 single point with band energies (16 atoms, 48 k-points, bands at 7 k-points, spin-polarised): 34 s on 16 vCPUs (Intel Xeon 6975P-C).", "r²SCAN+U single point with independent-particle optics (16 atoms, 300 k-points, 101 bands, k·p interpolation between the k-points, spin-polarised): 91 s on 16 vCPUs (Intel Xeon).", "r²SCAN+U single point with independent-particle optics (16 atoms, 300 k-points, 1 k-point for the optics, 30 empty bands, spin-polarised): 76 s on 16 vCPUs (Intel Xeon).", "Together these used 54 vCPU-minutes."]}}